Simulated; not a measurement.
{"formula": "AgCu2AsS4", "space_group": "I-42m", "property": "self-trapping of a carrier as a small polaron", "of": {"carrier": "electron"}, "method": {"name": "r²SCAN supercell at one k-point, searched from several distortions in PBEsol, with the carrier's self-interaction avoided by taking its energy from an orbital of the distorted, neutral cell and its forces from a run with a twentieth of it", "program": "VASP 6.6.1, with our DFT code for the permittivities", "known_error": "In 34 cases in oxides and halides, of which only three were free holes, it agreed with measurement on whether a carrier traps itself."}, "notes": ["A starting distortion around a single atom was calculated for As and Cu, and for no other element.", "The remaining notes are on the crystal's structure and ground state.", "r²SCAN puts Cu's and Ag's filled d levels too high, so such a compound's gap is typically 0.6 to 1.1 eV too narrow, and can close."], "values": {"trapping_energy_eV": 0.0}, "structure": {"cell": {"a": 5.53, "c": 10.172}, "sites": [["Ag", "2a", 0, 0, 0], ["Cu", "4d", 0, 0.5, 0.25], ["As", "2b", 0, 0, 0.5], ["S", "8i", 0.2265, 0.2265, 0.3661]], "relaxed_in": "r²SCAN", "starting_structure": "a calculated one from the Alexandria database"}, "ground_state": {"method": "r²SCAN", "program": "our DFT code", "energy_above_hull_meV_per_atom": 21, "magnetic_order": "none"}, "notes_on_the_results": {"notes": ["The supercell has 48 atoms, and its images lie 10.1 Å apart. In that cell, at one mean-value k-point, away from Γ, VASP relaxed two starting distortions with PBEsol, in which none bound the electron, and then the likeliest of them with r²SCAN. In r²SCAN, at that k-point, the undistorted cell's lowest empty orbital is 63% on S, 21% on As, 8% on Cu and 7% on Ag, counting only what lies within spheres about the atoms, which would miss much of it if it is s-like.", "No self-trapped electron was found. From the likeliest starting structure it spread too far to count as localised in both functionals, even when the forces that it exerts on the atoms were artificially increased. So the trapping energy is given as 0. A large polaron, wider than the cell, isn't ruled out."]}, "run_times": {"this_property": ["Our DFT code, r²SCAN single point (8 atoms, 75 k-points): 4 s on 4 vCPUs (AMD EPYC 9R45).", "Our DFT code, r²SCAN DFPT permittivity and Born charges with their ground state (8 atoms, 75 k-points): 13 min on 4 vCPUs (Intel Xeon Platinum 8488C).", "Our DFT code, r²SCAN DFPT Γ-point phonons with their ground state (8 atoms, 75 k-points): 22 min on 4 vCPUs (Intel Xeon 6975P-C)."]}}